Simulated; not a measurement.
{"property": "core-level binding energies and their shifts (XPS)", "surface": "bare α-Al₂O₃(1-102)", "species": "EtSH (ethanethiol), after a reaction on the surface. It is split into C2H5S (bonded to the surface's Al) and H (bonded to the surface's O). Within the adsorbate 1 S–H bond opened.", "structure_from": "r²SCAN+rVV10 in our DFT code relaxed it, after a search with a learned potential. That search was for the whole adsorbate and met this product on the way, so other products may lie lower, and the barrier to it wasn't calculated. In that functional it lies at -1.57 eV from the clean slab and the free adsorbate.", "series": ["Core levels of the products of the adsorption of EtSH on bare Al₂O₃, changing its form and face", "Core levels of the products of the adsorption of EtSH on α-Al₂O₃(1-102), changing how the surface is ended"], "slab": "The slab was cut from the bulk crystal, with 3 layers of five planes, of which the lowest is held. Its back is bare and relaxed. Here its cell has 90 O, 60 Al, 2 C, S and 6 H in all, on 1.22 nm², which makes 0.82 of the added species per nm².", "definition": "A binding energy is the energy that takes one electron out of that atom's core shell, with the other electrons relaxed and the nuclei held, as in the main line of an X-ray photoelectron spectrum (XPS). It counts from the clean face's vacuum level, with the substrate's own lines held where they are on the clean face, as spectra are aligned in practice. A measured spectrum counts from the sample's Fermi level, and so lies several eV lower, so it's the distances between the lines here, the substrate's included, that compare with one. A shift is this line less the other, so that a positive one is a higher binding energy. Its initial-state part is the change in the depth of the shell's Kohn–Sham level without a hole, and its final-state part is the rest, which is negative where the hole is better screened. Satellites, multiplets and vibrations are left out.", "method": "Plane-wave PAW DFT in VASP 6.6.1, in r²SCAN, HSE06 and PBEsol, all on that one structure, with a cutoff of 450 eV, real-space projectors, Gaussian smearing of 0.05 eV, the Γ point, and the Coulomb kernel cut off across the vacuum. The PAW files are O, Al_GW, C, S_GW and H. Each energy is the difference of two self-consistent total energies, with and without the hole (ΔSCF). The hole is spherical and has no spin, and the rest of the core is frozen. The runs have no spin. The electron leaves the slab. Our own classical correction turns the thin slab, with a hole in every cell, into a thick solid with one hole. It treats the hole as a charge in a layered dielectric (after Komsa and Pasquarello, Phys. Rev. Lett. 110, 095505, 2013), whose permittivity is the slab's own answer to a field in r²SCAN. With a hole the bands' fillings are held, with few or no empty bands, so VASP's warnings of too few bands and of their order are expected. The energy is minimised until a step gains under 3 meV, or for at most 16 steps (twice, if those still gain over 30), in PBEsol from the ground state's orbitals, and then in each other functional from the last one's. That aims at the state which grows out of the ground state, though where the hole pulls an empty level down, electrons can drift into it. Charges are Bader's, from critic2, and count the hole's own. They're only a rough guide to a shift, since a hole makes its atom's basin swell, and the border between two atoms of one element moves easily. So a species' gain of Bader electrons overstates what the hole draws from the slab, most of all where its atom is bonded to the surface. A bond here is a distance within about 0.4 Å of the sum of two covalent radii.", "scale": "The calculation gives only differences, so each functional is made to match one measured line of each element, which no shift depends on: S 2p3/2 at 170.2 eV in H2S gas (as given by Jolly, 1980); C 1s at 290.84 eV in CH4 gas (as given by Wang and Chong, 2025); Al 2p3/2 at 72.7 eV from the Fermi level in aluminium (as given by Preobrajenski et al., 2021), with HSE06 made to match r²SCAN on AlCl3 gas instead; O 1s at 539.9 eV in H2O gas (as given by Ozaki et al., 2016). ", "known_errors": "Our lab check was on OH, water and small molecules on oxides, half of them on TiO₂. r²SCAN missed 14 measured shifts between two lines of one element in one sample by 0.30 eV on average, or 11% of their mean size (HSE06 by 0.31 eV and PBEsol by 0.29 eV), and by 1.1 at most, and had the right sign in 14 of the 14 of 0.2 eV or more. It missed 4 distances between lines of unlike elements by 0.34 eV on average, or 0.16% (HSE06 by 0.26 eV and PBEsol by 0.53 eV), and by 0.5 at most. That met our own marks. It had no case like this one, with such a species on this sort of substrate, so these values' errors may be larger. The scale of Al is set in a metallic crystal, and carries over to other materials less well. On such scales r²SCAN's binding energies of gases were off from measurements by -0.1 to +0.1 eV for Sn, -1.2 to -0.3 eV for Ti, -1.1 to -0.3 eV for Cr, +0.3 to +0.4 eV for Fe and +0.2 to +0.9 eV for Co (at most 0.3%), and no other element was tested. A distance between such a line and another element's has that error too, and shifts between like compounds should be surer. On the molecules by which we chose the PAW files, r²SCAN's shifts differed on average from those of all-electron PySCF, whose whole core relaxes, by 0.29 eV for S (6%; 6 molecules; 0.05 eV in the final-state part alone), 0.05 eV for C (1%; 10 molecules; 0.03 eV in the final-state part alone), 0.15 eV for Al (6%; 6 molecules; 0.09 eV in the final-state part alone) and 0.03 eV for O (2%; 8 molecules; 0.05 eV in the final-state part alone). In tests on a few insulators and semiconductors, a line moved by 0.03 eV on average and 0.16 at most with the holes twice as far apart, at the same coverage (21 holes, in PBEsol); by 0.03 eV on average and 0.10 at most with a thicker slab (9 holes, in PBEsol); by 0.01 eV on average and 0.08 at most with a finer k-mesh (15 holes, in PBEsol); by 0.03 eV on average and 0.13 at most with a cutoff of 600 eV and exact projectors (9 holes, in r²SCAN). Between our thin slabs of one compound, the distance of the substrate's own lines from each other varies by up to about 0.4 eV (0.7 in SrTiO₃). No shift of a surface species from a free molecule was checked against measurements, and such a one also has the error of the face's vacuum level. The lines are for this coverage, and include the field of the species in the other cells. In three PBEsol tests outside metals, a quarter of the coverage moved a line by 0.14 to 0.37 eV, or 14 to 27% of the species' change to the vacuum level. A line also depends on its structure: bonds 0.02 Å shorter moved one molecule's Hf 4f by 0.22 eV.", "substrate": {"about": "Its own lines are of a hole on one atom near the clean slab's middle, which is only 4 Å under its outermost atoms, moved by their initial-state shifts to the mean of that element's atoms there.", "binding_energy_eV": {"Al 2p3/2": {"r²SCAN": 79.17, "HSE06": 79.05, "PBEsol": 78.95}, "O 1s": {"r²SCAN": 536.02, "HSE06": 535.91, "PBEsol": 536.13}}, "standard_deviation_of_those_atoms'_levels_in_r²SCAN_eV": {"Al": 0.0, "O": 0.06}, "electronic_permittivity_in_the_slab's_middle_in_r²SCAN": 3.1, "change_of_the_vacuum_level_from_the_clean_face's_in_r²SCAN_eV": 0.0}, "lines": [{"line": "S 2p3/2", "atom": "S1", "which_is": "S in C2H5S, bonded to C, and to Al of the surface", "atoms_like_it_with_itself": 1, "bond_lengths_ang": {"C": [1.83], "surface Al": [2.31]}, "hydrogen_bonds": ["accepted from O, 2.04 Å from the H"], "height_over_the_clean_face's_outermost_heavy_atom_ang": 2.0, "binding_energy_eV": {"r²SCAN": 166.67, "HSE06": 166.66, "PBEsol": 166.81}, "shifts": [{"from": "free EtSH's S bonded to H and C", "eV": {"r²SCAN": -2.5, "HSE06": -2.54, "PBEsol": -2.41}, "initial-state_part_in_r²SCAN_eV": -0.93, "final-state_part_in_r²SCAN_eV": -1.57}], "in_r²SCAN": {"bader_charge_without_and_with_the_hole_e": [-0.74, -0.38], "species'_gain_of_bader_electrons_with_the_hole": 0.22, "correction_for_the_hole's_images_already_included_eV": 2.93}}, {"line": "C 1s", "atom": "C2", "which_is": "C in C2H5S, bonded to 2 H, C and S", "atoms_like_it_with_itself": 1, "bond_lengths_ang": {"H": [1.09, 1.09], "C": [1.52], "S": [1.83]}, "height_over_the_clean_face's_outermost_heavy_atom_ang": 2.9, "binding_energy_eV": {"r²SCAN": 290.3, "HSE06": 290.28, "PBEsol": 290.32}, "shifts": [{"from": "free EtSH's C bonded to 2 H, C and S", "eV": {"r²SCAN": -1.24, "HSE06": -1.27, "PBEsol": -1.26}, "initial-state_part_in_r²SCAN_eV": -0.09, "final-state_part_in_r²SCAN_eV": -1.15}], "in_r²SCAN": {"bader_charge_without_and_with_the_hole_e": [-0.03, -1.08], "species'_gain_of_bader_electrons_with_the_hole": 0.15, "correction_for_the_hole's_images_already_included_eV": 3.04}}, {"line": "C 1s", "atom": "C3", "which_is": "C in C2H5S, bonded to 3 H and C", "atoms_like_it_with_itself": 1, "bond_lengths_ang": {"H": [1.09, 1.1, 1.1], "C": [1.52]}, "height_over_the_clean_face's_outermost_heavy_atom_ang": 2.2, "binding_energy_eV": {"r²SCAN": 290.0, "HSE06": 289.99, "PBEsol": 289.98}, "shifts": [{"from": "free EtSH's C bonded to 3 H and C", "eV": {"r²SCAN": -0.9, "HSE06": -0.92, "PBEsol": -0.94}, "initial-state_part_in_r²SCAN_eV": 0.39, "final-state_part_in_r²SCAN_eV": -1.29}], "in_r²SCAN": {"bader_charge_without_and_with_the_hole_e": [-0.06, -1.16], "species'_gain_of_bader_electrons_with_the_hole": 0.13, "correction_for_the_hole's_images_already_included_eV": 2.95}}, {"line": "Al 2p3/2", "atom": "Al4", "which_is": "surface Al bonded to 5 O, and to S of the species", "atoms_like_it_with_itself": 1, "bond_lengths_ang": {"O": [1.78, 1.84, 2.03, 2.12, 2.2], "species S": [2.31]}, "height_over_the_clean_face's_outermost_heavy_atom_ang": 0.0, "binding_energy_eV": {"r²SCAN": 78.91, "HSE06": 78.83, "PBEsol": 78.71}, "shifts": [{"from": "the substrate's own line", "eV": {"r²SCAN": -0.26, "HSE06": -0.22, "PBEsol": -0.23}, "initial-state_part_in_r²SCAN_eV": -0.22, "final-state_part_in_r²SCAN_eV": -0.04}], "in_r²SCAN": {"bader_charge_without_and_with_the_hole_e": [2.47, 2.74], "correction_for_the_hole's_images_already_included_eV": 2.72}}, {"line": "O 1s", "atom": "O5", "which_is": "surface O bonded to H and 3 Al", "atoms_like_it_with_itself": 1, "bond_lengths_ang": {"H": [1.02], "Al": [1.85, 1.97, 2.15]}, "hydrogen_bonds": ["donated to S, 2.04 Å from the H"], "height_over_the_clean_face's_outermost_heavy_atom_ang": 0.1, "binding_energy_eV": {"r²SCAN": 537.38, "HSE06": 537.31, "PBEsol": 537.4}, "shifts": [{"from": "the substrate's own line", "eV": {"r²SCAN": 1.36, "HSE06": 1.41, "PBEsol": 1.28}, "initial-state_part_in_r²SCAN_eV": 1.17, "final-state_part_in_r²SCAN_eV": 0.19}], "in_r²SCAN": {"bader_charge_without_and_with_the_hole_e": [-1.57, -0.94], "correction_for_the_hole's_images_already_included_eV": 2.7}}], "agreement_of_the_functionals": {"shifts_whose_sign_they_agree_on": 5, "shifts_whose_sign_they_disagree_on": 0, "their_mean_span": "0.08 eV, or 6% of the shifts' mean size"}, "clean_face's_top_atoms'_binding_energies_in_r²SCAN_eV": ["O bonded to 3 Al, 0.0 Å deep: 535.25", "Al bonded to 5 O, 0.4 Å deep: 79.54", "O bonded to 4 Al, 0.9 Å deep: 536.36", "Al bonded to 6 O, 1.7 Å deep: 79.37", "O bonded to 4 Al, 2.1 Å deep: 536.14"], "structure": {"about": "In Å, with z along the outward normal. The atoms with lines are numbered, and the rest of the species and the slab's nearest atoms follow.", "cell_ang": [[10.798, 0.0, 0.0], [0.674, 11.272, 0.0], [0.0, 0.0, 23.0]], "atoms": ["S1 0.00 0.00 0.00", "C2 -0.83 -1.36 0.89", "C3 -0.76 -2.71 0.19", "Al4 -1.08 0.19 -2.03", "O5 2.24 -0.60 -1.88", "H -1.20 -3.51 0.79", "H -1.36 -2.64 -0.72", "H 0.28 -2.99 0.00", "H -1.87 -1.08 1.03", "H -0.36 -1.42 1.87", "H 1.54 -0.67 -1.15", "O -2.02 1.70 -2.00", "O -2.50 -0.98 -1.97", "Al 3.11 -2.13 -2.45", "Al 2.42 1.28 -2.44", "O 0.58 0.98 -2.90", "O -0.22 -1.53 -2.91", "Al 1.17 -0.67 -3.74", "O -1.81 0.12 -4.11", "Al -0.02 -3.31 -2.34", "O -1.92 -3.51 -2.92", "O 1.74 -3.23 -1.99", "O 2.76 0.53 -4.10", "O 4.13 1.29 -2.00", "O 2.34 -2.08 -4.12", "Al -2.00 -1.75 -3.66", "O 4.68 -1.26 -2.91", "Al -2.89 1.53 -3.66", "O -0.24 -5.09 -1.99", "Al 4.59 0.44 -3.68", "Al -3.55 -4.31 -2.41", "Al 0.38 2.68 -3.68", "O -4.44 -2.83 -2.00", "Al -1.77 3.45 -2.40"]}, "run_times": ["the ground state of a slab in VASP, in PBEsol and then r²SCAN and then HSE06, with its answer to a field (159 atoms): 1,772 s on 16 vCPUs (AMD EPYC).", "a core hole of a slab in VASP, in PBEsol and then r²SCAN and then HSE06, 5 runs (159 atoms): 662 to 970 s each on 16 vCPUs (AMD EPYC, Intel Xeon)."]}